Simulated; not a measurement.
{"material": "amorphous As₄₅Se₅₅", "family": "selector and phase-change alloys", "design": {"base": "As", "second": "Se", "second_percent": 55, "third": null, "third_percent": 0, "fourth": null, "fourth_percent": 0}, "nominal_atomic_percent": {"As": 45.0, "Se": 55.0}, "method": "One cell of this glass, which learned potentials quenched from the melt and DFT then relaxed. One cell's values scatter about the glass's. The melts were cooled under a load, which was chosen to bring six trial glasses near their measured densities. So fast a quench leaves more disorder than a real glass has, and the composition may really crystallise or unmix. VASP then calculated the cells in r²SCAN+rVV10 at one k-point, without spin. A cell counts as relaxed if no force is over 0.15 eV/Å. A learned potential proposes how the ions follow a strain or a field, and directions in which it slides are pinned. That can leave one cell's modulus a fifth too high. The moduli are Voigt's averages, an upper bound. Neighbours are counted within 0.4 Å of the sum of their covalent radii but not across four-membered rings, and their means are over the atoms. The mean bond length averages each kind of bond's median. The formation energy is from the elements' crystals and molecules, whose runs had their own cutoff and k-meshes, with no correction. The electrons' responses are plain r²SCAN's. The spectrum is of independent electrons on a finer mesh, with the empty bands raised by HSE06's shift. Tauc's line is fitted where α is 100,000 to 400,000 per cm. The index is at 1550 nm, from that spectrum alone. The index leaves out the defects' absorption, below the Tauc gap or under 0.25 eV in r²SCAN. A nearly gapless cell's index can be a fifth from the others'.", "check_against_measurements": {"summary": "Against measurements on chalcogenide films and glasses, this method's mean error, and its root-mean-square error in a change, were: density 3% low and 4% (32 cases, and 1 with no value); Young's modulus 14% low and 20% (32 cases); index 7% high and 11% (18 cases); dielectric constant κ 4% high and 24% (8 cases, and 2 with no value); Tauc gap 22% low and 29% (27 cases). Over amorphous materials of all sorts, they were 1% high and 2% for 50 bond lengths, and 1% high and 13% for 53 coordination numbers. Between like materials the Tauc gap did no better than predicting no change. There were too few cases to judge dielectric constant κ. No formation energy or thermal conductivity was compared.", "properties": {"density": {"bar": "met", "least_change_taken_as_resolved": "10%"}, "Young's modulus": {"bar": "missed, with an error in a change of 20%, against a bar of 13% and 44% for predicting no change", "least_change_taken_as_resolved": "22%"}, "refractive index": {"bar": "missed, with an error in a change of 11%, against a bar of 3.5% and 22% for predicting no change", "least_change_taken_as_resolved": "13%"}, "mean bond length": {"bar": "missed, with an error in a change of 2.7% among films, against a bar of 2% and 22% for predicting no change", "least_change_taken_as_resolved": "4%"}, "mean coordination number": {"bar": "missed, with an error in a change of 13% (15% among films), against a bar of 10% and 69% for predicting no change", "least_change_taken_as_resolved": "17%"}}, "failed": {"Tauc gap, between like materials": "an error in a change of 29%, against a bar of 9% and 24% for predicting no change"}}, "atoms_in_the_cell": {"As": 44, "Se": 54}, "density_g_per_cm3": 4.424, "youngs_modulus_gpa": 15.882, "mean_coordination": 2.429, "mean_bond_length_angstrom": 2.438, "formation_energy_ev_per_atom": -0.019, "static_dielectric_constant": 13.643, "refractive_index": 2.97, "tauc_gap_ev": 1.52, "bulk_modulus_gpa": 13.701, "shear_modulus_gpa": 6.077, "electronic_dielectric_constant": 8.367, "hse06_gap_between_levels_at_gamma_ev": 1.414, "failures": [], "structure_from_the_learned_potential": {"cubic_cell_side_angstrom": 14.211, "positions_angstrom": {"As": [[5.85, 1.036, 11.872], [10.602, 1.183, 11.37], [14.041, 8.802, 10.306], [8.795, 2.8, 12.27], [10.976, 8.262, 0.051], [0.012, 1.85, 11.754], [6.41, 11.503, 5.365], [1.429, 2.273, 4.382], [3.086, 7.672, 12.951], [7.398, 1.447, 13.795], [3.058, 3.315, 1.416], [3.418, 12.115, 7.293], [10.561, 9.521, 10.918], [2.923, 2.954, 13.084], [5.611, 12.753, 2.033], [0.217, 12.808, 13.882], [4.384, 4.558, 9.935], [11.786, 11.444, 4.846], [9.832, 11.331, 8.151], [6.326, 3.521, 0.469], [10.962, 2.811, 7.883], [1.197, 11.936, 4.09], [5.488, 6.779, 5.409], [8.935, 5.842, 8.199], [11.386, 7.483, 3.533], [9.535, 12.423, 4.155], [11.185, 6.768, 11.187], [9.69, 11.825, 1.748], [8.223, 4.531, 1.718], [12.676, 4.165, 4.59], [9.594, 2.559, 5.783], [0.709, 8.476, 3.403], [2.378, 3.678, 7.635], [2.577, 13.824, 13.975], [14.113, 4.001, 8.033], [3.11, 0.379, 4.732], [6.514, 12.058, 9.454], [13.787, 11.879, 8.094], [9.299, 1.254, 2.466], [3.894, 7.974, 2.296], [0.665, 12.241, 11.472], [7.926, 8.738, 7.276], [5.111, 3.349, 4.436], [3.641, 10.472, 10.958]], "Se": [[5.423, 6.171, 3.037], [5.794, 4.605, 6.431], [7.814, 7.334, 5.297], [1.804, 6.93, 1.688], [4.203, 4.88, 12.367], [5.57, 9.846, 6.845], [0.992, 2.206, 2.019], [9.978, 11.874, 10.444], [13.169, 12.884, 3.6], [7.084, 2.645, 10.561], [4.313, 8.126, 10.892], [8.046, 12.858, 7.702], [12.796, 5.69, 2.718], [9.577, 7.684, 1.942], [0.74, 3.876, 12.831], [10.411, 7.601, 7.759], [10.389, 4.741, 5.167], [4.842, 11.038, 3.571], [13.346, 0.683, 13.697], [0.715, 10.369, 5.73], [4.972, 8.109, 0.145], [11.658, 12.792, 6.997], [2.684, 5.834, 8.696], [7.028, 7.217, 8.91], [2.646, 13.677, 11.558], [9.677, 5.1, 10.409], [10.938, 1.236, 4.298], [12.755, 9.691, 8.443], [13.283, 13.348, 10.082], [12.689, 9.768, 12.083], [13.968, 5.527, 6.138], [1.567, 10.373, 2.23], [4.514, 1.556, 2.006], [10.489, 13.971, 1.029], [1.907, 14.019, 6.887], [12.175, 3.004, 11.252], [4.909, 1.448, 5.869], [13.123, 1.983, 7.144], [4.779, 13.528, 8.708], [13.393, 6.479, 10.234], [8.437, 10.346, 4.612], [2.268, 10.593, 8.879], [7.46, 11.604, 0.878], [2.81, 4.206, 4.454], [3.138, 2.533, 9.67], [7.107, 13.216, 11.509], [9.97, 0.983, 9.054], [11.408, 6.001, 13.423], [9.175, 9.152, 12.898], [10.115, 3.088, 1.154], [12.795, 9.15, 2.502], [2.044, 9.926, 12.672], [7.67, 5.367, 13.796], [4.117, 11.99, 0.271]]}}, "structure_relaxed_by_dft": {"cubic_cell_side_angstrom": 14.158, "positions_angstrom": {"As": [[5.862, 0.857, 11.723], [10.377, 1.273, 11.44], [14.097, 8.39, 10.452], [8.585, 2.892, 12.284], [10.751, 8.122, 14.101], [14.076, 1.806, 11.412], [6.536, 11.499, 5.157], [1.587, 1.762, 5.02], [3.241, 7.815, 12.922], [7.344, 1.258, 13.703], [2.503, 2.642, 1.906], [3.456, 12.085, 7.307], [10.702, 9.527, 10.826], [2.064, 3.943, 12.589], [6.044, 12.708, 1.754], [0.574, 13.14, 13.98], [4.395, 4.916, 9.717], [11.717, 11.341, 4.87], [10.077, 11.211, 8.062], [6.019, 3.133, 0.59], [10.894, 2.75, 7.893], [1.19, 11.979, 4.358], [5.403, 6.773, 5.316], [8.71, 5.714, 7.994], [11.316, 7.527, 3.42], [9.585, 12.313, 3.98], [10.73, 6.672, 10.996], [9.965, 11.723, 1.593], [7.854, 4.266, 1.853], [12.621, 4.171, 4.605], [9.535, 2.533, 5.762], [0.61, 8.387, 3.271], [2.204, 3.916, 7.478], [2.963, 13.983, 13.716], [13.938, 3.951, 8.062], [3.493, 0.155, 4.644], [6.728, 11.885, 9.306], [0.113, 11.357, 8.045], [9.321, 1.147, 2.445], [3.911, 8.005, 2.401], [0.609, 12.497, 11.504], [7.884, 8.684, 7.06], [5.179, 3.243, 4.537], [3.728, 10.676, 11.051]], "Se": [[5.181, 5.983, 3.022], [5.575, 4.61, 6.425], [7.735, 7.233, 5.071], [1.803, 7.1, 1.551], [4.135, 5.184, 12.145], [5.589, 9.866, 6.631], [0.574, 1.514, 2.796], [10.328, 11.884, 10.351], [13.166, 12.852, 3.727], [6.886, 2.696, 10.524], [4.647, 8.42, 11.041], [8.22, 12.664, 7.55], [12.781, 5.704, 2.743], [9.429, 7.576, 1.911], [0.475, 5.444, 12.844], [10.277, 7.417, 7.779], [10.295, 4.703, 5.054], [5.037, 11.107, 3.282], [13.826, 1.168, 13.777], [0.602, 10.256, 5.936], [5.016, 8.357, 0.301], [11.725, 12.644, 6.957], [2.554, 6.067, 8.552], [6.786, 7.17, 8.583], [2.654, 13.829, 11.314], [9.286, 4.941, 10.238], [10.932, 1.226, 4.303], [13.088, 9.183, 8.421], [13.209, 13.953, 10.469], [12.781, 9.553, 12.121], [13.774, 5.58, 6.227], [1.676, 10.426, 2.542], [4.19, 0.987, 2.449], [10.662, 13.937, 0.997], [1.772, 13.745, 7.387], [12.004, 3.044, 11.281], [5.045, 1.392, 6.02], [13.047, 1.926, 7.096], [4.951, 13.362, 8.7], [13.06, 6.188, 10.32], [8.48, 10.23, 4.397], [2.456, 10.348, 8.861], [7.758, 11.372, 0.682], [2.692, 3.788, 4.119], [3.35, 2.781, 9.315], [7.386, 13.183, 11.295], [9.851, 0.955, 9.081], [10.815, 5.856, 13.257], [9.127, 9.222, 12.668], [9.878, 3.081, 1.12], [12.727, 9.125, 2.249], [2.112, 10.128, 12.699], [7.022, 5.163, 13.983], [4.366, 12.016, 0.086]]}}, "run_times": ["melt and quench on a learned NEP in LAMMPS, and an anneal on PET-MAD-S 1.6, 6 runs (98 to 102 atoms): 1,092 to 1,535 s each on 4 vCPUs (AMD EPYC).", "r²SCAN+rVV10 relaxation in VASP, 6 runs (98 to 102 atoms): 554 to 2,174 s each on 16 vCPUs (AMD EPYC, Intel Xeon).", "r²SCAN response to a field in VASP, 4 runs (98 to 102 atoms): 1,520 to 2,463 s each on 16 vCPUs (AMD EPYC).", "r²SCAN+rVV10 force constants in VASP, 4 runs (98 to 102 atoms): 531 to 682 s each on 16 vCPUs (AMD EPYC).", "r²SCAN+rVV10 elastic constants in VASP, 6 runs (98 to 102 atoms): 700 to 1,324 s each on 16 vCPUs (AMD EPYC, Intel Xeon).", "HSE06 levels in VASP, 4 runs (98 to 102 atoms): 207 to 293 s each on 16 vCPUs (AMD EPYC, Intel Xeon).", "r²SCAN optical spectrum in VASP, 4 runs (98 to 102 atoms): 321 to 637 s each on 16 vCPUs (AMD EPYC)."]}